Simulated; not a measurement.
{"formula": "In4Bi3", "space_group": "R-3", "property": "orbital make-up of the electronic states", "method": {"name": "r²SCAN+rVV10, with Löwdin's projections of the states", "program": "our DFT code", "known_error": "In our tests on 61 crystals, our DFT code and VASP agreed within 0.05 eV on a centre and 1 point on a share nine times in ten, but another choice of orbitals often changes a share by 10 to 60% of itself, and typically moves a centre by 0.1 eV, or by 0.3 for an early metal's d and 0.7 for a metal's p."}, "notes": ["Our DFT code projects the states on free atoms' orbitals, made orthogonal by Löwdin's method, and our own script averages over energy, so counts and shares are approximate.", "A shell's centre is the mean energy of the middle 80% of its filled states, over all its element's atoms, and its marks are the means around their 10% and 90% points. Its count includes its share of the bonds, so a formally empty shell has one too.", "Energies are from the Fermi level, and states are counted down to −17 eV. A shell may have gaps between its marks, so its centre is a mean and needn't be a level. Weight in a distant band can pull a mark far out, and the centre too.", "Densities of states are of both spins, and are converged to about 5%, except beside narrow peaks and in dips. Those at the Fermi level are averaged over about 0.1 eV, so beside a steep edge they take in its tail.", "The rest of the states lies in shells that aren't named, such as most elements' outer s, or in no orbital, as between the atoms.", "These states are calculated without spin–orbit coupling, which would split Bi 6p and In 5p."], "caution": "The crystal's structure or ground state is in some doubt; see the notes after the results.", "structure": {"cell": {"a": 12.979, "c": 8.515}, "sites": [["In", "3a", 0, 0, 0], ["In", "3b", 0, 0, 0.5], ["In", "18f", 0.08, 0.3149, 0.1384], ["Bi", "18f", 0.028, 0.1963, 0.7505]], "relaxed_in": "r²SCAN+rVV10", "starting_structure": "a calculated one from the Alexandria database"}, "values": {"filled_shells": {"In 5s": {"electrons_per_atom": 1.4, "centre_eV": -4.6, "lower_mark_eV": -7.5, "upper_mark_eV": -1.1}, "In 5p": {"electrons_per_atom": 1.6, "centre_eV": null, "lower_mark_eV": null, "upper_mark_eV": -0.7}, "Bi 6s": {"electrons_per_atom": 1.7, "centre_eV": -10.73, "lower_mark_eV": -12.0, "upper_mark_eV": -5.1}, "Bi 6p": {"electrons_per_atom": 3.2, "centre_eV": -2.77, "lower_mark_eV": -6.1, "upper_mark_eV": -0.6}}, "states_at_the_fermi_level_per_eV_per_atom": 0.44, "mean_states_per_eV_per_atom_in_ranges_from_the_fermi_level": {"−1.5 to 0 eV": 0.53, "−0.3 to 0 eV": 0.42, "0 to 0.3 eV": 0.45, "0 to 1.5 eV": 0.45}, "shares_at_the_fermi_level_percent": {"Bi 6p": 47, "In 5p": 29, "In 5s": 18, "Bi 6s": 3, "the rest": 2}, "states_at_the_fermi_level_per_eV_per_atom_of_its_element": {"In 5s": 0.14, "In 5p": 0.22, "Bi 6s": 0.034, "Bi 6p": 0.48}}, "ground_state": {"method": "r²SCAN+rVV10", "program": "our DFT code", "energy_above_hull_meV_per_atom": 63, "magnetic_order": "none"}, "notes_on_the_results": {"notes": ["Part of In 5p lies far down, among the s bands, which pull its lower mark down to −11.3 eV, and can pull its centre too, which comes out at −3.87 eV, so neither is given as a value.", "Within 1.5 eV of the Fermi level the density of states, per eV and atom and averaged over about 0.1 eV, is highest (0.60) at −1.35 eV. Within 1.5 eV of the Fermi level it is lowest (0.40) at +0.75 eV.", "The remaining notes are on the crystal's structure and ground state.", "The crystal's relaxation moved far from the starting structure."]}, "run_times": {"this_property": ["Our DFT code, r²SCAN+rVV10 single point with density of states (14 atoms, 6×6×6 k-mesh, 10×10×10 k-mesh for the density of states): 43 s on 16 vCPUs (AMD EPYC)."]}}